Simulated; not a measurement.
{"formula": "Nb2CrFe", "space_group": "Fm-3m", "property": "Bader charges", "method": {"name": "r²SCAN, with Bader's analysis of the density", "program": "our DFT code", "known_error": "In our tests on over 100 crystals, our DFT code's and VASP's mean charges of an element differed by 0.01 e in the median, and by about 0.3 e at most, in perchlorates, where our DFT code's match a calculation with all the electrons."}, "notes": ["A Bader charge is not an oxidation state: in a salt it's usually smaller, and in an alloy it also counts how the atoms share the space.", "Our own script averages the atoms' charges, and gives any maximum of the density on a bond between two like atoms of a non-metal or metalloid to those atoms.", "Electrons between the atoms, as in an electride, count as an atom's unless the density has a maximum there.", "The remaining notes are on the crystal's structure and ground state.", "r²SCAN puts the magnetic metals Cr, Fe and Co too low in energy beside many of their compounds, so one that has been made can seem unstable, most of all where that element is among its competing phases.", "r²SCAN can give a metal moments that are too large, or that the real one lacks, and can choose the wrong order."], "values": {"mean_charges_e": {"Nb": 0.6, "Cr": -0.36, "Fe": -0.85}, "mean_basin_volumes_Å3": {"Nb": 14.9, "Cr": 13.6, "Fe": 14.6}}, "structure": {"cell": {"a": 6.141}, "sites": [["Nb", "8c", 0.25, 0.25, 0.25], ["Cr", "4a", 0, 0, 0], ["Fe", "4b", 0.5, 0.5, 0.5]], "relaxed_in": "r²SCAN", "starting_structure": "a calculated one from the Alexandria database"}, "ground_state": {"method": "r²SCAN", "program": "our DFT code", "energy_above_hull_meV_per_atom": 132, "magnetic_order": "antiferromagnetic"}, "run_times": {"this_property": ["Our DFT code, r²SCAN single point with Bader charges (8 atoms, 768 k-points, spin-polarised): 92 s on 4 vCPUs (AMD EPYC)."]}}